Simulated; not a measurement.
{"formula": "SrAs", "space_group": "P-62m", "property": "spin–orbit splittings at the band edges", "method": {"name": "r²SCAN with spin–orbit coupling", "program": "dft", "known_error": "In our tests on 11 semiconductors with no atom heavier than tellurium, r²SCAN's split-off energies were typically 5% under the measured ones (in Carrier and Wei, arXiv:cond-mat/0403409), while its gaps are usually too narrow, and its spin splittings have had only one test against measurement (Sakano et al., arXiv:1205.3005)."}, "notes": ["The bands, and so the gap, were made self-consistent with spin–orbit coupling, with no atom moved."], "caution": "The crystal's structure or ground state is in some doubt; see the notes after the results.", "structure": {"cell": {"a": 8.27, "c": 6.186}, "sites": [["Sr", "3f", 0.3117, 0, 0], ["Sr", "3g", 0.6461, 0, 0.5], ["As", "2e", 0, 0, 0.2979], ["As", "4h", "1/3", "2/3", 0.2076]], "relaxed_in": "r²SCAN+rVV10", "starting_structure": "a calculated one from the Materials Project"}, "values": {"r²SCAN_gap_without_the_coupling_eV": 0.34, "r²SCAN_gap_with_the_coupling_eV": 0.26, "valence_top_at": "Γ", "conduction_bottom_at": "A", "valence_spin_splitting_meV": 0, "valence_spin_splitting_coefficient_α_eV_Å": "under 0.05", "conduction_spin_splitting_meV": 0, "conduction_spin_splitting_coefficient_α_eV_Å": "under 0.05"}, "ground_state": {"method": "r²SCAN+rVV10", "program": "dft", "energy_above_hull_meV_per_atom": 0, "magnetic_order": "none"}, "notes_on_the_results": {"notes": ["Without the coupling, neither edge is a threefold level that lies clear of the other bands, so no split-off energy is given.", "Spins at the valence edge: the band's two branches lie within 1 meV of each other. Near Γ they have no splitting that is linear in k, or one with a coefficient under 0.05 eV Å.", "Spins at the conduction edge: the band's two branches lie within 1 meV of each other. Near A they have no splitting that is linear in k, or one with a coefficient under 0.05 eV Å.", "The remaining notes are on the crystal's structure and ground state.", "In r²SCAN+rVV10, a gap as narrow as this crystal's is often half the real one, or less."]}, "run_times": {"this_property": ["r²SCAN single point, 2 runs (12 atoms): 16 s (150 k-points) and 18 s (36 k-points) on 4 vCPUs (AMD EPYC).", "r²SCAN single point with band energies (12 atoms, 80 k-points, bands at 64 k-points): 11 s on 16 vCPUs (AMD EPYC).", "r²SCAN single point with band energies, 2 runs (12 atoms, 80 k-points): 12 s (bands at 6 k-points) and 28 s (bands at 12 k-points) on 4 vCPUs.", "r²SCAN+SOC single point with band energies (12 atoms, 80 k-points, with a search for the band edges): 4.7 min on 16 vCPUs (AMD EPYC).", "Together these used 82 vCPU-minutes."]}}